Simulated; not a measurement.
{"formula": "Mo2CoB2", "space_group": "P4/mbm", "property": "electric field gradients and quadrupole couplings", "method": {"name": "r²SCAN", "program": "dft", "known_error": "In our tests on 74 crystals, none a known magnet or with a U, 83 quadrupole couplings lay typically 10% from the measured ones, but small ones can be far off, and in four salts with nearly degenerate d orbitals Fe's Mössbauer splittings were mostly 1.6 to 3 times too large."}, "notes": ["The gradients are for atoms at rest. Vzz is the tensor's principal value of largest size. A coupling is the size of eQVzz/h, for the isotope's tabulated quadrupole moment Q (Stone, IAEA, INDC(NDS)-0833, 2021).", "The remaining notes are on the crystal's structure and ground state.", "r²SCAN puts the magnetic metals Cr, Fe and Co too low in energy beside many of their compounds, so one that has been made can seem unstable, most of all where that element is among its competing phases.", "r²SCAN can give a metal moments that are too large, or that the real one lacks, and can choose the wrong order."], "caution": "Some of these results are doubtful; see the notes after them.", "structure": {"cell": {"a": 5.689, "c": 3.179}, "sites": [["Mo", "4g", 0.1779, 0.6779, 0], ["Co", "2b", 0, 0, 0.5], ["B", "4h", 0.3866, 0.8866, 0.5]], "relaxed_in": "r²SCAN", "starting_structure": "a calculated one from the Alexandria database"}, "values": {"sites": {"Mo": {"Vzz_1e21_V_per_m2": -3.33, "asymmetry": 0.35, "isotope": "95Mo", "quadrupole_coupling_size_MHz": 1.77, "highest_NQR_line_MHz": 0.519}, "Co": {"Vzz_1e21_V_per_m2": -3.73, "asymmetry": 0.7, "isotope": "59Co", "quadrupole_coupling_size_MHz": 37.9, "highest_NQR_line_MHz": 7.71}, "B": {"Vzz_1e21_V_per_m2": -0.3, "asymmetry": 0.07, "Vzz_axis": "along c", "isotope": "11B", "quadrupole_coupling_size_MHz": 0.295, "highest_NQR_line_MHz": 0.147}}}, "ground_state": {"method": "r²SCAN", "program": "dft", "energy_above_hull_meV_per_atom": 75, "magnetic_order": "ferrimagnetic"}, "notes_on_the_results": {"notes": ["By Löwdin's projections, B's p orbital along the axis of Vzz holds 0.91 electrons, and the two across it 0.88 each on average. These counts move charge from anions to cations, so they compare only between sites with like neighbours, and to about 0.03 electron. In our tests an imbalance of under 0.2 electron followed the gradient poorly.", "At Mo and Co, a coarser mesh of k-points may change the gradient by up to a quarter, or by 0.04 × 10²¹ V/m² where it is small.", "The gradients are those of the magnetic state, whose order, uneven filling of the orbitals or slight distortion can give a site a gradient or an asymmetry that the structure's symmetry forbids. Where it makes a site's atoms differ, the largest is given. Vzz runs from −0.30 to −0.26 at B, from −3.33 to −3.09 at Mo and from −3.73 to −2.36 at Co. An NQR line leaves out the hyperfine field of that order, which would split it.", "The remaining notes are on the crystal's structure and ground state.", "The crystal lies 75 meV per atom above another structure of this formula, one from the Materials Project in space group Immm.", "A distortion to a lower symmetry shifts atoms by up to 0.05 Å, which is averaged out in the structure that is given."]}, "run_times": {"this_property": ["r²SCAN single point with electric field gradients, 2 runs (20 atoms, spin-polarised): 5.5 min (500 k-points) and 15 min (10×10×10 k-mesh) on 4 vCPUs (Intel Xeon).", "r²SCAN single point (20 atoms, 500 k-points, spin-polarised): 14 min on 4 vCPUs (Intel Xeon).", "Together these used 2.3 vCPU-hours."]}}